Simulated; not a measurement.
{"series": "One layer on WSiGeN₄ (N–Si–N–W–N–Ge–N from the bottom), antiparallel, on a common lattice", "what_changes": "the upper layer", "about": "These values are gathered from the members' own records, and the series may have further members that aren't given here. A pair of members is compared in the methods that have both. The methods disagree on it if two put it in opposite orders, each by more than any stated margin, and it's otherwise too close to tell if one is within that margin. Signs are counted likewise. A percentage is null where the mean size is within the margin. Agreement between methods doesn't show that they're right.", "quantities": [{"quantity": "the barrier to sliding out of the lower hollow, in meV per cell"}, {"quantity": "the binding energy, in meV/Å²"}, {"quantity": "the spacing in the lower hollow, in Å", "methods_and_checks": ["Plane-wave PAW DFT in VASP, for free-standing layers with static nuclei, each in its method's own structure. Any values in HSE06 or the RPA are instead single points on the r²SCAN+rVV10 structures. Each layer's type of structure is assumed, and it may never have been made in that form. r²SCAN+rVV10's steps are 10% off measured ones in bilayers and 20% in thicker stacks, for BN and dichalcogenides. It puts MoS₂'s above those of WS₂, MoSe₂ and WSe₂, where the one study of all four puts it lowest. Barriers, binding energies and gaps weren't checked against measurements, and the one wall's width that was is 51% too large. "], "members": [{"member": "WSiGeN₄ (N–Ge–N–W–N–Si–N from the bottom)", "r²SCAN+rVV10": 2.779, "LDA": 2.762}, {"member": "WSiGeN₄ (N–Si–N–W–N–Ge–N from the bottom)", "r²SCAN+rVV10": 2.83, "LDA": 2.776}], "agreement": {"margin": 0.005, "all methods": {"on_each_member's_sign": {"agree": 2, "disagree": 0}, "on_each_pair's_order": {"agree": 1, "disagree": 0}}, "LDA against r²SCAN+rVV10": {"on_each_member's_sign": {"agree": 2, "disagree": 0}, "on_each_pair's_order": {"agree": 1, "disagree": 0}, "mean_difference": -0.0355, "mean_absolute_difference_as_percent_of_the_mean_size": 1.3, "mean_absolute_difference_in_changes_between_members_as_percent_of_their_mean_size": 72.5}}}, {"quantity": "the gap in the hollow that is lower in r²SCAN+rVV10, in eV", "methods_and_checks": ["Plane-wave PAW DFT in VASP, for free-standing layers with static nuclei, each in its method's own structure. Any values in HSE06 or the RPA are instead single points on the r²SCAN+rVV10 structures. Each layer's type of structure is assumed, and it may never have been made in that form. r²SCAN+rVV10's steps are 10% off measured ones in bilayers and 20% in thicker stacks, for BN and dichalcogenides. It puts MoS₂'s above those of WS₂, MoSe₂ and WSe₂, where the one study of all four puts it lowest. Barriers, binding energies and gaps weren't checked against measurements, and the one wall's width that was is 51% too large. "], "members": [{"member": "WSiGeN₄ (N–Ge–N–W–N–Si–N from the bottom)", "r²SCAN+rVV10": 1.676, "LDA": 1.507, "HSE06": 2.099}, {"member": "WSiGeN₄ (N–Si–N–W–N–Ge–N from the bottom)", "r²SCAN+rVV10": 1.23, "LDA": 1.051, "HSE06": 1.63}], "agreement": {"margin": 0.02, "all methods": {"on_each_member's_sign": {"agree": 2, "disagree": 0}, "on_each_pair's_order": {"agree": 1, "disagree": 0}}, "LDA against r²SCAN+rVV10": {"on_each_member's_sign": {"agree": 2, "disagree": 0}, "on_each_pair's_order": {"agree": 1, "disagree": 0}, "mean_difference": -0.174, "mean_absolute_difference_as_percent_of_the_mean_size": 12.0, "mean_absolute_difference_in_changes_between_members_as_percent_of_their_mean_size": 2.2}, "HSE06 against r²SCAN+rVV10": {"on_each_member's_sign": {"agree": 2, "disagree": 0}, "on_each_pair's_order": {"agree": 1, "disagree": 0}, "mean_difference": 0.412, "mean_absolute_difference_as_percent_of_the_mean_size": 28.3, "mean_absolute_difference_in_changes_between_members_as_percent_of_their_mean_size": 5.2}}}]}